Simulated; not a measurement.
{"formula": "CsBrF2", "space_group": "R-3m", "property": "orbital make-up of the electronic states", "method": {"name": "r²SCAN, with Löwdin's projections of the states", "program": "our DFT code", "known_error": "In our tests on 61 crystals, our DFT code and VASP agreed within 0.05 eV on a centre and 1 point on a share nine times in ten, but another choice of orbitals often changes a share by 10 to 60% of itself, and typically moves a centre by 0.1 eV, or by 0.3 for an early metal's d and 0.7 for a metal's p."}, "notes": ["Our DFT code projects the states on free atoms' orbitals, made orthogonal by Löwdin's method, and our own script averages over energy, so counts and shares are approximate.", "A shell's centre is the mean energy of the middle 80% of its filled states, over all its element's atoms, and its marks are the means around their 10% and 90% points. Its count includes its share of the bonds, so a formally empty shell has one too.", "What a shell has below the lowest energy that is counted, as in the 2s bands of N, O and F, is left out, so its count can be short.", "Energies are from the valence-band top, and states are counted down to −12 eV, or −17 for Cs 5p. A shell may have gaps between its marks, so its centre is a mean and needn't be a level. Weight in a distant band can pull a mark far out, and the centre too.", "The shares of the highest filled and the lowest empty state are means over any states that are degenerate with them. Those within 0.3 eV can differ, since a flatter band nearby can outweigh that state.", "The rest of the states lies in shells that aren't named, such as most elements' outer s, or in no orbital, as between the atoms. Most metals' empty p shells aren't projected on, so their neighbours' counts and shares take in part of that weight.", "The empty d shell of Cs isn't projected on, so the other atoms' shares take in part of that weight.", "These states are calculated without spin–orbit coupling, which would split Br 4p and Cs 5p.", "The remaining notes are on the crystal's structure and ground state.", "The gap of a halide in r²SCAN is typically 25 to 35% too narrow, by our tests."], "caution": "The crystal's structure or ground state is in some doubt; see the notes after the results.", "values": {"filled_shells": {"Cs 5p": {"electrons_per_atom": 6.0, "centre_eV": -5.81, "lower_mark_eV": -6.0, "upper_mark_eV": -4.6}, "Br 4p": {"electrons_per_atom": 4.6, "centre_eV": -1.35, "lower_mark_eV": -4.9, "upper_mark_eV": -0.1}, "F 2p": {"electrons_per_atom": 5.5, "centre_eV": -2.77, "lower_mark_eV": -5.1, "upper_mark_eV": -1.1}}, "shares_within_0.3_eV_of_the_valence_band_top_percent": {"Br 4p": 70, "F 2p": 29, "the rest": 1}, "shares_within_0.3_eV_of_the_conduction_band_bottom_percent": {"Br 4p": 55, "F 2p": 27, "the rest": 19}, "shares_of_the_highest_filled_state_percent": {"Br 4p": 70, "F 2p": 29, "the rest": 1}, "shares_of_the_lowest_empty_state_percent": {"Br 4p": 51, "F 2p": 24, "the rest": 25}}, "structure": {"cell": {"a": 4.982, "c": 17.301}, "sites": [["Cs", "3a", 0, 0, 0], ["Br", "3b", 0, 0, 0.5], ["F", "6c", 0, 0, 0.3859]], "relaxed_in": "r²SCAN", "starting_structure": "a calculated one from the Open Quantum Materials Database"}, "ground_state": {"method": "r²SCAN", "program": "our DFT code", "energy_above_hull_meV_per_atom": 10, "magnetic_order": "none"}, "notes_on_the_results": {"notes": ["The highest energy at which Cs 5p holds most of the states is −5.67 eV, and the next band begins 0.20 eV above that.", "The remaining notes are on the crystal's structure and ground state.", "The crystal lies 10 meV per atom above another structure of this formula, one from our own calculations in space group R-3m too but with its atoms arranged differently."]}, "run_times": {"this_property": ["Our DFT code, r²SCAN single point with density of states (4 atoms, 6×6×6 k-mesh, 13×13×13 k-mesh for the density of states): 22 s on 4 vCPUs (Intel Xeon)."]}}